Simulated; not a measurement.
{"formula": "BaGeO3", "space_group": "P2_12_12_1", "property": "point defect", "of": {"defect": "K on Ba's site"}, "method": {"name": "r²SCAN supercell at one k-point, searched from several starting structures in PBEsol, corrected for its size, and set against HSE06's band edges", "program": "VASP 6.6.1, with our DFT code for the band edges and the permittivity, and pydefect 0.10.1 for the correction", "known_error": "Twenty-four acceptors' levels were 0.26 eV from measured ones on average, and mostly too deep, and localised holes were up to 0.8 eV too deep; formation energies were 0.5 eV off for Schottky and Frenkel pairs, nearly all in halides, and a like calculation of neutral oxygen vacancies was 0.8 eV off."}, "notes": ["Charges from +3 to −1 were calculated, in a supercell of 80 atoms whose images lie 10.9 Å apart. There, at one mean-value k-point, away from Γ, VASP relaxed 13 defect structures with PBEsol, and then, with r²SCAN, the best at each charge that the defect held. A relaxation stops, often at its first step in the second functional, once it is predicted to gain under 4 meV more in the first or 8 meV in the second, and that gain is counted. One that runs out of steps may have up to 50 meV left. The size correction (after Kumagai and Oba) uses a static permittivity of 10.2 to 11.7 by axis.", "This K has no valence electron left to give once the defect's charge is −1, so at +1 the further holes are on the host's atoms, some of which may have formed a new bond. Only the nearest neighbours are listed, so longer bonds may be left out. HSE06 often makes so wide a gap too narrow, by a few tenths of an eV or, in the widest, by over 2 eV, so levels may lie further from one edge or both than is given, and one just inside the true gap may be missed. The edges' error also passes into the formation energies of charged states, and of those with a shallow or localised carrier.", "The remaining notes are on the crystal's structure and ground state.", "A real form can lie above another if it is made at high pressure or temperature. DFT can also misrank two forms, as r²SCAN puts rutile above anatase, and hcp Co above bcc.", "The gap in r²SCAN is typically 20 to 30% too narrow, by our tests."], "caution": "Some of these results are doubtful; see the notes after them.", "structure": {"cell": {"a": 4.625, "b": 5.735, "c": 12.875}, "sites": [["Ba", "4a", 0.2237, 0.1828, 0.3606], ["Ge", "4a", 0.1742, 0.8074, 0.5762], ["O", "4a", 0.2099, 0.2865, 0.9492], ["O", "4a", 0.2368, 0.1026, 0.5884], ["O", "4a", 0.2443, 0.6156, 0.6757]], "relaxed_in": "r²SCAN", "starting_structure": "a calculated one from the Materials Project"}, "values": {"host_band_gap_eV": 5.49, "stable_charges": [1, 0, -1], "transition_levels": [{"charges": "+1/0", "above_valence_band_eV": null, "below_conduction_band_eV": null}, {"charges": "0/-1", "above_valence_band_eV": 1.51, "below_conduction_band_eV": 3.97, "kind": "hole localised at the defect"}], "formation_energy_with_fermi_level_at_valence_band_top_eV": {"+1": 1.64, "0": 1.68, "-1": 3.19}, "formation_energy_with_fermi_level_in_mid_gap_eV": 0.45, "growth_for_these_energies": {"favours_the_defect": "most", "chemical_potentials_from_elements_at_0_K_eV": {"K": -2.36, "Ba": -5.56}, "in_equilibrium_with": ["O₂ gas at 1000 K and 1 bar", "solid K₂Ge₄O₉", "solid K₂GeO₃ (structure by analogy)"]}, "unpaired_electrons": {"+1": 0, "0": 1, "-1": 0}, "capture_of_a_carrier": {"charge_before": 0, "captures": "electron", "zero_phonon_line_eV": 3.97, "relaxation_energy_eV": 1.25, "mean_phonon_energy_meV": 52, "huang_rhys_factor": 23.9, "classical_barrier_to_nonradiative_capture_eV": 1.48, "emission_peak_if_radiative_eV": 2.72, "emission_width_at_300_K_eV": 0.69}}, "ground_state": {"method": "r²SCAN", "program": "our DFT code", "energy_above_hull_meV_per_atom": 15, "magnetic_order": "none"}, "notes_on_the_results": {"notes": ["Aligned by the mean electrostatic potential, HSE06's valence-band top lies 0.80 eV below r²SCAN's, and its conduction-band bottom 0.34 eV above r²SCAN's, whose gap is 4.35 eV with the supercell's settings. Unless it is said below, a deep level stays put while those edges move, so its depth changes by that edge's shift.", "The level (+1/0) isn't settled, since if the localised hole comes out too deep, it comes out too near the valence band. The crossing (+1/−1) doesn't depend on that, and lies 0.78 eV above the valence-band top. At the level (0/−1) the hole is localised on a single O (one with 2 Ba, 1 Ge and 1 K neighbours). Its energy is taken from the orbital that it empties, in the distorted cell with that orbital filled, since r²SCAN would spread it out, and moves with the valence-band top from r²SCAN to HSE06.", "At a charge of −1, it has 7 O at 2.71 to 3.22 Å, where Ba had 7 O at 2.65 to 2.99 Å. At a charge of +1, it has 7 O at 2.59 to 2.96 Å, where Ba had 7 O at 2.65 to 2.99 Å (of which 1 O is now 4.01 Å away), and lies 0.4 Å off the site, and 2 O atoms have moved 1.4 Å off their sites. At a charge of 0 the defect has the localised hole. 80% of its orbital is on one O, with 8% on another O nearby. The first O's bond to Ge, of 1.73 Å, lengthens by 0.08 Å, its 2 bonds to Ba, of 2.70 to 2.87 Å, lengthen by between 0.16 and 0.24 Å, and its bond to K, of 2.71 Å, lengthens by 0.16 Å.", "At a charge of 0 the defect can capture an electron from the conduction-band bottom, which frees 3.97 eV. The atoms then move, by 4.1 amu^½ Å in mass-weighted distance, and give 1.25 eV to phonons, so the emission peaks at 2.72 eV. Of that relaxation, 0.37 eV is the correction for the cell's size, mostly for the ions' polarisation beyond it. The motion and its forces are only those within the cell. By the forces that set off that motion, the phonons' mean energy is 52 meV, and so the Huang–Rhys factor is 24. That makes the band 0.60 eV wide at half its height in the cold, and 0.69 eV at 300 K. The two states' parabolas cross 1.5 eV up, which is the classical barrier to capture without light. Any error in HSE06's gap passes into these energies. Stiff modes rule the phonons' mean energy, so the Huang–Rhys factor is a lower bound. The electron is taken from its band's edge, though by this method it first traps itself in this crystal, by perhaps 0.24 eV, which would lower the zero-phonon line by as much. In our tests in GaN, this method's emission peaks were 0.15 to 0.9 eV too low.", "By this method a hole also traps itself in the perfect crystal, by 0.87 eV, so no more than the rest of its depth binds it to the defect.", "These numbers aren't settled, and are only for information. Counted from the valence-band top, the runs put the level (+1/0) at 0.04 eV.", "O₂ is taken as no richer than at 1000 K and 1 bar, and all else is at 0 K. With the Fermi level less than 2.29 eV below the conduction-band bottom its energy is below zero, so it would form until it had pushed the Fermi level back.", "The remaining notes are on the crystal's structure and ground state.", "The crystal lies 15 meV per atom above another structure of this formula, one from OQMD in space group C2/c."]}, "run_times": {"this_property": ["Our DFT code, r²SCAN single point (20 atoms, 24 k-points): 19 s on 4 vCPUs (Intel Xeon 6975P-C).", "Our DFT code, HSE06 single point with band energies (20 atoms, 18 k-points, bands at 2 k-points): 2.7 min on 16 vCPUs (Intel Xeon).", "Our DFT code, r²SCAN single point with band energies (20 atoms, 64 k-points, bands at 4 k-points): 25 s on 4 vCPUs (Intel Xeon 6975P-C).", "Our DFT code, r²SCAN DFPT Γ-point phonons, permittivity and Born charges with their ground state (20 atoms, 24 k-points, further k-points of its own for the field's response): 7.3 min on 4 vCPUs (Intel Xeon Platinum 8259CL).", "pydefect, finite-size charge corrections, 22 runs: 2 to 4 s each on 4 vCPUs (AMD EPYC), summing to 64 s.", "Its runs, timed or not, include those on the perfect crystal, and any on an element, but not those behind its hull of competing phases."]}}